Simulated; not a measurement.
{"formula": "SrMg2As2", "space_group": "P-3m1", "property": "point defect", "of": {"defect": "interstitial H"}, "method": {"name": "HSE06 supercell at one k-point, with the atoms held where r²SCAN+rVV10 left them after a search in PBEsol, and corrected for its size", "program": "VASP 6.6.1, with our DFT code for the band gap and the permittivities, and pydefect 0.10.1 for the correction", "known_error": "Hydrogen's levels were 0.09 eV from measured ones on average in eight semiconductors."}, "notes": ["Charges from +1 to −1 were calculated, in a supercell of 50 atoms whose images lie 10.6 Å apart. There, at one mean-value k-point, away from Γ, VASP relaxed ten defect structures with PBEsol, and then, with r²SCAN+rVV10, the best at each charge that the defect held. A relaxation stops, often at its first step in the second functional, once it is predicted to gain under 4 meV more in the first or 8 meV in the second, and that gain is counted. One that runs out of steps may have up to 50 meV left. The size correction (after Kumagai and Oba) uses a static permittivity of 12.4 to 14.2 by axis.", "Only its likeliest places were calculated, so a lower one may have been missed. Only the nearest neighbours are listed, so longer bonds may be left out.", "The remaining notes are on the crystal's structure and ground state.", "The gap in r²SCAN+rVV10 is typically 20 to 30% too narrow, by our tests."], "values": {"host_band_gap_eV": 1.95, "stable_charges": [1, -1], "transition_levels": [{"charges": "+1/-1", "above_valence_band_eV": 0.9, "below_conduction_band_eV": 1.05}]}, "structure": {"cell": {"a": 4.401, "c": 7.385}, "sites": [["Sr", "1a", 0, 0, 0], ["Mg", "2d", "1/3", "2/3", 0.3715], ["As", "2d", "1/3", "2/3", 0.738]], "relaxed_in": "r²SCAN+rVV10", "starting_structure": "a calculated one from the Materials Project"}, "ground_state": {"method": "r²SCAN+rVV10", "program": "our DFT code", "energy_above_hull_meV_per_atom": 0, "magnetic_order": "none"}, "notes_on_the_results": {"notes": ["VASP then ran HSE06 on four of the defect's structures and on the perfect cell, with the atoms held. Those are the states that were stable in r²SCAN or might become so, and the hybrid hasn't tested any other charge. The valence-band top is the perfect cell's highest level, moved by r²SCAN's step from its k-point to the true top, and the gap of 2.0 eV is HSE06's by our DFT code.", "As the Fermi level rises through the gap, the defect's charge goes from +1 to −1. (+1/−1) lies 0.90 eV above the valence-band top and 1.05 eV below the conduction-band bottom. It takes more than one electron at once (negative U), and there the charge 0 lies 0.40 eV higher.", "Counting from the valence-band top, the study from r²SCAN+rVV10's energies, in the same gap, has (+1/−1) at 0.83 eV.", "At a charge of +1, it has 1 As at 1.57 Å. At a charge of −1, it has 1 Mg at 1.87 Å and 3 Sr at 2.45 Å."]}, "run_times": {"this_property": ["Our DFT code, r²SCAN single point, 2 runs (5 atoms): 6 s (75 k-points) and 7 s (375 k-points) on 4 vCPUs (AMD EPYC).", "Our DFT code, r²SCAN single point with band energies, 2 runs (5 atoms, 75 k-points): 7 s (bands at 25 k-points) and 9 s (bands at 69 k-points) on 4 vCPUs (AMD EPYC).", "Our DFT code, HSE06 single point with band energies (5 atoms, 75 k-points, bands at 4 k-points): 20 s on 16 vCPUs (AMD EPYC).", "Our DFT code, r²SCAN single point with band energies (5 atoms, 196 k-points, bands at 4 k-points): 6 s on 4 vCPUs (AMD EPYC).", "Our DFT code, r²SCAN DFPT Γ-point phonons, permittivity and Born charges with their ground state (5 atoms, 144 k-points, 320-point k-mesh for the density and further k-points of its own for the field's response): 20 s on 16 vCPUs (AMD EPYC).", "pydefect, finite-size charge corrections, 17 runs: 2 to 3 s each on 4 vCPUs, summing to 40 s.", "Its runs, timed or not, include those on the perfect crystal, and the semilocal search for the defect's structures."]}}